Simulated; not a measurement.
{"title": "Electromigration: the electrons' wind on dissolved Ge as it jumps into a vacancy of Rh", "method": "Plane-wave PAW DFT, at 570 eV with a Fermi–Dirac smearing of 0.1 eV and no spin–orbit coupling, in a cell of 64 sites at the cold lattice. r²SCAN relaxed this named jump's ends, from shaken starts, and its path, by a nudged elastic band of five images, and searched its start and top for lower electronic states. Other routes through the crystal weren't searched here. On a spline through that band, and with no further relaxation, 9 images (half of them by symmetry) gave self-consistent Hamiltonians on 5×5×5 k-points, which the program projected on s, p and d orbitals on 2×2×2. The highest energy is that of a parabola through the top three. The wind is from our own script, and not from that program. It sets each Hamiltonian into the infinite crystal, solves for the scattered waves at the Fermi level (broadened by 0.06 eV) to all orders, fills them as a current would with one relaxation time for all, and sums their work on the atom and its yielding neighbours. Between images it interpolates the Hamiltonians by a cubic, and takes more points of that wherever the force peaks. PBEsol, RPBE and LAK take the same path, scaled to each one's own volume of the crystal, and start from the same spin state. This is a jump in the bulk, whereas atoms in a thin line mostly move along its boundaries and faces. LAK's energies aren't given.", "our tests": "From cells of 64 sites to ones of 108 or 125, r²SCAN's K changed by 1 to 11% for the own atoms of Al, Cu and Mo, by 9 µΩ·cm (over half of a value near zero) for Rh's, and by 40% for Ni in NiAl. From about 100 sites to twice as many, it changed by 7% for that jump and by 4% for one of Al in CuAl2. Twice as many images changed it by 2% or less for Mn in Cu and Nb in Al3Nb, by 3 and 12 µΩ·cm (17% and nearly all, of values near zero) for Ir in IrAl and Rh in RhSi, and by 6 to 48% for Co in Cu, Rh, Ir, W and Co2Si, whose electronic state seems to switch on the way. A band of 11 images changed it by at most 5% in five crooked jumps, and twice the broadening raised Mo's by 11%. On unrelaxed jumps in PBEsol, a rough second route through the program's own linear response gave the force at the top within about 15% in Cu and Al and 35% in Mo. The single relaxation time is untested, and matters most where electrons and holes nearly cancel.", "lab check": "This method missed its lab check. Against 14 firmly measured effective charges times resistivities, nearly all in noble or simple metals, the main method had the wrong sign in 1 (sodium, whose cold cell distorted), and erred by a factor of 1.7 on average, with a wrong sign counted as tenfold. Against 14 less certain ones it had the wrong sign in 4, and the factor was 3.3. In transition metals its sign was wrong in 3 of 4. Most measurements include the direct force, and laboratories differ severalfold. We found none for Ru, Mo, Rh, Ir, W or a compound.", "host": {"formula": "Rh", "structure": "fcc", "space group": "Fm-3m (225)", "a, b and c in r²SCAN, Å": [3.802, 3.802, 3.802]}, "jump": {"sites": "from the Rh site to another", "length, Å": 2.69, "in units of a, b and c": [0.0, 0.5, 0.5]}, "result": {"about": "K is the current's work over the whole jump, divided by the jump's length, the charge e and the current density. It's negative where the atom is pushed along the electrons' flow, towards the anode, and K over the metal's resistivity is the wind's part of this jump's effective charge Z*. The field's direct force isn't in it. An element's measured Z* combines all the jumps that carry it through the crystal, and a solute's also has the flow of vacancies around it.", "the wind's coefficient K, in µΩ·cm, for a current along the jump": {"r²SCAN": 59, "PBEsol": 60, "RPBE": 58, "LAK": 54}, "K with the Fermi level 0.05 eV lower and higher, in r²SCAN": [61, 56], "direction": "As calculated, with the current along the jump, the wind pushes it against the electrons' flow in each method, and their range is 10% of their mean. K's real sign may be the opposite, since this method often had the wrong sign against the few, uncertain measurements in transition metals.", "the size of its mean force at 10 MA/cm², in r²SCAN, eV/µm": 0.059, "the highest energy over the start, with no current, eV": {"r²SCAN": 0.46, "PBEsol": 0.5, "RPBE": 0.4}, "rates": {"about": "The common logarithm of (kT/h) exp(−E/kT), per second, for this jump once the vacancy is there, with the highest energy as E. The prefactor is assumed, so it may be a power of ten or two off. In our tests, larger cells changed such barriers by up to 7%, or by up to about 2.5 powers of ten at 105 °C.", "105 °C": {"r²SCAN": 6.8, "PBEsol": 6.2, "RPBE": 7.6}, "400 °C": {"r²SCAN": 9.7, "PBEsol": 9.4, "RPBE": 10.2}}}, "along the path, in r²SCAN": {"the atom's progress along the jump at each image, Å": [0.08, 0.39, 0.7, 1.02, 1.34, 1.66, 1.98, 2.3, 2.61], "energy at each image, eV": [0.0, 0.09, 0.26, 0.4, 0.46, 0.4, 0.26, 0.09, 0.0], "K in each stretch between images, µΩ·cm": [172, 87, 14, -19, -19, 14, 88, 172], "its nearest atoms in r²SCAN, Å": {"at the start": ["4 Rh at 2.64", "2 Rh at 2.69", "1 Rh at 2.73", "4 Rh at 2.74"], "at the top": ["4 Rh at 2.40"]}, "the whole defect's resistivity, µΩ·cm per at.%": {"by our script, with Ziman's formula, along the jump": {"at the start": 4.98, "at the middle image": 4.95}, "at the start, as a mean over directions": {"by that formula": 5.75, "by the program's own solver, in r²SCAN": 5.74}}}, "series": ["The electrons' wind on dissolved Ge in conductors for wiring", "The electrons' wind on atoms that jump 2.69 Å into a vacancy of Rh"], "structures, in r²SCAN": {"crystal": {"primitive vectors, Å": [[0.0, 1.9011, 1.9011], [1.9011, 0.0, 1.9011], [1.9011, 1.9011, 0.0]], "atoms, Å": ["Rh 0 0 0"], "supercell, in primitive vectors": [[4, 0, 0], [0, 4, 0], [0, 0, 4]]}, "the jump's two sites, Å": [[0.0, 0.0, 0.0], [0.0, 1.9011, 1.9011]], "the atom and its nearest at the start, from its first site": ["Ge 0 0.058 0.058", "Rh 1.891 0.014 1.898", "Rh -1.891 0.015 1.898", "Rh 1.892 1.899 0.014", "Rh -1.891 1.899 0.014", "Rh 0 -1.89 1.908", "Rh 0 1.909 -1.889", "Rh -1.905 0.002 -1.902", "Rh 1.906 0.001 -1.903", "Rh -1.907 -1.904 0.002", "Rh 1.907 -1.905 0.001", "Rh 0 -1.879 -1.877", "Rh 0 0.016 3.79", "Rh 0 3.791 0.015", "Rh -3.799 0.001 0.001", "Rh 3.799 0.001 0.001", "Rh 0 -0.001 -3.796", "Rh 0 -3.797 -0.001"], "the atom and its nearest at the top, from its first site": ["Ge 0 0.95 0.95", "Rh 1.969 -0.016 1.917", "Rh -1.969 1.917 -0.016", "Rh 1.969 1.917 -0.016", "Rh -1.969 -0.016 1.917", "Rh 0 -1.878 1.888", "Rh 0 1.888 -1.878", "Rh 0 0.013 3.779", "Rh 0 3.779 0.013", "Rh -1.888 -1.882 -0.007", "Rh -1.888 -0.007 -1.881", "Rh 1.888 1.908 3.782", "Rh -1.888 1.908 3.783", "Rh 1.888 -0.007 -1.882", "Rh 1.888 3.784 1.908", "Rh -1.889 3.784 1.908", "Rh 1.889 -1.883 -0.007", "Rh 0 -1.877 -1.876", "Rh 0 3.778 3.777"]}, "run_times": ["r²SCAN relaxation of the perfect crystal (1 atoms): 4 s on 8 vCPUs (AMD EPYC).", "r²SCAN relaxations and nudged elastic band in the DFT code (63 atoms): 3,222 s on 16 vCPUs (Intel Xeon 6975P-C).", "r²SCAN single points along a jump, with their models in local orbitals, in the DFT code (63 atoms): 1,778 s on 16 vCPUs (Intel Xeon Platinum 8375C).", "PBEsol stresses of the perfect crystal, for its volume, in the DFT code (1 atoms): 6 s on 8 vCPUs (AMD EPYC).", "PBEsol single points along a jump, with their models in local orbitals, in the DFT code (63 atoms): 1,507 s on 16 vCPUs (Intel Xeon).", "RPBE stresses of the perfect crystal, for its volume, in the DFT code (1 atoms): 6 s on 8 vCPUs (AMD EPYC).", "RPBE single points along a jump, with their models in local orbitals, in the DFT code (63 atoms): 1,058 s on 16 vCPUs (AMD EPYC 9755).", "LAK stresses of the perfect crystal, for its volume, in the DFT code (1 atoms): 7 s on 8 vCPUs (AMD EPYC).", "LAK single points along a jump, with their models in local orbitals, in the DFT code (63 atoms): 857 s on 16 vCPUs (AMD EPYC).", "r²SCAN residual resistivity in the DFT code (63 atoms): 102 s on 16 vCPUs (AMD EPYC 9R45)."]}